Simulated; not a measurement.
{"formula": "MnFe2O4", "space_group": "Fd-3m", "property": "relaxed structure and ground state", "method": {"name": "PBE+D3", "program": "dft", "in_general": "The crystal is relaxed with density functional theory in a plane-wave PAW code, using PBE+D3, with spin. That is PBE, a GGA functional, with the D3(BJ) correction for dispersion forces. DFT starts from a learned potential's guess (PET-MAD or PET-OMat) where that lies near the starting structure, and from the starting structure too where the guess goes far. A few collinear magnetic orders are tried wherever a moment survives, and the relaxation keeps the starting symmetry unless such an order lowers it. All this is at 0 K, for perfectly ordered crystals, without zero-point energy, spin–orbit coupling or a Hubbard U.", "caveats": ["The ground state's runs didn't search the filling of the open d or f shell, so a state of lower energy, perhaps with a gap, may have been missed.", "It is calculated as a normal spinel, with all the Mn on the tetrahedral sites. Real samples are partly inverted."]}, "caution": "Some of these results are doubtful; see the notes after them.", "structure": {"origin_choice": 2, "cell": {"a": 8.393}, "sites": [["Mn", "8a", 0.125, 0.125, 0.125], ["Fe", "16d", 0.5, 0.5, 0.5], ["O", "32e", 0.2549, 0.2549, 0.2549]], "relaxed_in": "PBE+D3", "starting_structure": "a measured one from the Crystallography Open Database", "before_relaxation": {"space_group": "Fd-3m", "origin_choice": 2, "cell": {"a": 8.498}, "sites": [["Mn", "8a", 0.125, 0.125, 0.125], ["Fe", "16d", 0.5, 0.5, 0.5], ["O", "32e", 0.2639, 0.2639, 0.2639]]}}, "values": {"volume_Å3_per_atom": 10.56, "density_g_per_cm3": 5.18, "formation_energy_eV_per_atom": -1.379, "band_gap_eV": 0.0, "magnetic_order": "ferrimagnetic", "net_spin_moment_μB_per_formula_unit": 5.0, "largest_atomic_spin_moment_μB": 3.58}, "measured": ["The calculation began from the structure of COD 1528316 (Antic et al., The Journal of Physical Chemistry B, 2004)."], "notes_on_the_results": {"notes": ["Relaxed MnFe₂O₄: space group Fd-3m, 14 atoms in the primitive cell, 10.56 Å³ per atom, 5.18 g/cm³", "Neighbours: Mn has 4 O at 1.89 Å [MnO₄ tetrahedron]. Fe has 6 O at 2.06 Å [FeO₆ octahedron]. O has 1 Mn at 1.89 Å and 3 Fe at 2.06 Å. The shortest Fe–Fe distance is 2.97 Å, Mn–Fe 3.48 Å and Mn–Mn 3.63 Å.", "Formation energy: −1.379 eV per atom, from antiferromagnetic γ-Mn (space group I4/mmm, not its usual form), ferromagnetic bcc Fe (space group Im-3m) and O₂ molecules.", "D3's coefficients for Mn aren't steady in this crystal. As its lengths go from 85% to 102%, their change moves D3's energy by 56 meV per atom, by the program s-dftd3. In our tests of HSE06+D3, crystals in which it moved by over 8 meV per atom typically came out 2% larger in volume than in r²SCAN+rVV10, and others 3% smaller. So this cell and its energy may be false.", "Magnetism: ferrimagnetic, with a net moment of 5.00 μB per formula unit (μ₀M = 0.789 T). Spins are parallel out to 2.97 Å, and opposed in all of the Fe–Mn pairs at 3.48 Å and in none of the Mn–Mn pairs at 3.63 Å. The moments within atomic spheres, whose radii are about 0.4 of each atom's shortest bond and so grow with it, are Mn −3.00, Fe 3.58, O 0.21 μB.", "This is the lowest state found from 30 collinear starts. On one structure close to the final one, rougher runs with fewer k-points give the states these energies in meV per Mn or Fe atom, by the share of pairs that are opposed: this order (none of Fe–Fe at 2.97 Å, all of Fe–Mn at 3.48 Å and none of Mn–Mn at 3.63 Å), −343; 2/3 of Fe–Fe at 2.97 Å, half of Fe–Mn at 3.48 Å and half of Mn–Mn at 3.63 Å, −165; 2/3 of Fe–Fe at 2.97 Å, half of Fe–Mn at 3.48 Å and all of Mn–Mn at 3.63 Å, −157; parallel, 0. With each relaxed and with the full k-points, this state lies 155 meV per Mn or Fe atom below parallel spins. The list leaves out further states, from −154 up.", "The Mn and Fe ions lie on a symmetry axis with their d level partly filled. Uniform strains that split it led to no clearly lower state, but no run started from a Jahn–Teller distortion that alternates from ion to ion. So PBE+D3 could have missed a gap that needs such a distortion, or an order of the orbitals or charges.", "Band gap (PBE+D3): none, as the valence and conduction bands overlap, by at least 0.11 eV. The density of states at the Fermi level, averaged over about 0.1 eV, is 0.25 per eV per atom. Its spin polarisation is 100%, in favour of the minority spin. It is a half-metal: the majority spin has a gap of 2.20 eV, with the Fermi level 0.22 eV above the gap's lower edge."], "on_the_method": {"caveats": ["D3's coefficients for Mn aren't steady in this crystal. As its lengths go from 85% to 102%, their change moves D3's energy by 56 meV per atom, by the program s-dftd3. In our tests of HSE06+D3, crystals in which it moved by over 8 meV per atom typically came out 2% larger in volume than in r²SCAN+rVV10, and others 3% smaller. So this cell and its energy may be false.", "D3's coefficients change steeply with this crystal's size, which may have given it a false cell, energy, modulus or magnetic order."]}}, "run_times": {"this_calculation": ["PBE+D3 single point, 35 runs (spin-polarised): from 4 s to 2.5 min (both of those: 14 atoms, 5×5×5 k-mesh, light settings) on 4 vCPUs, summing to 18 min.", "PBE+D3 single point, 2 runs (28 atoms, 64 k-points, spin-polarised, light settings): 46 s to 7.3 min each on 16 vCPUs (Intel Xeon).", "PBE+D3 relaxation (14 atoms, 6×6×6 k-mesh, spin-polarised, 9 steps): 3.4 min on 4 vCPUs (Intel Xeon).", "PBE+D3 relaxation, 7 runs (14 atoms, spin-polarised): from 12 s (7×7×7 k-mesh, 2 steps) to 2.8 min (5×5×5 k-mesh, 10 steps) on 16 vCPUs (Intel Xeon), summing to 7.0 min.", "PBE+D3 single point with band energies, 2 runs (14 atoms, 9×9×9 k-mesh, spin-polarised): 19 s (bands at 68 k-points) and 37 s (bands at 179 k-points) on 16 vCPUs (Intel Xeon).", "PBE+D3 single point with band energies, 3 runs (14 atoms, 9×9×9 k-mesh, spin-polarised): from 22 s (bands at 15 k-points) to 25 s (bands at 28 k-points) on 4 vCPUs (Intel Xeon), summing to 70 s.", "s-dftd3, D3 dispersion energies at several volumes (14 atoms): 1 s on 4 vCPUs (AMD EPYC).", "Together these used 5.8 vCPU-hours."]}}